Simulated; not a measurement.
{"formula": "Mg5Au4Zn", "space_group": "P4/mmm", "property": "orbital make-up of the electronic states", "method": {"name": "r²SCAN, with Löwdin's projections of the states", "program": "our DFT code", "known_error": "In our tests on 61 crystals, our DFT code and VASP agreed within 0.05 eV on a centre and 1 point on a share nine times in ten, but another choice of orbitals often changes a share by 10 to 60% of itself, and typically moves a centre by 0.1 eV, or by 0.3 for an early metal's d and 0.7 for a metal's p."}, "notes": ["Our DFT code projects the states on free atoms' orbitals, made orthogonal by Löwdin's method, and our own script averages over energy, so counts and shares are approximate.", "A shell's centre is the mean energy of the middle 80% of its filled states, over all its element's atoms, and its marks are the means around their 10% and 90% points. Its count includes its share of the bonds, so a formally empty shell has one too.", "In our tests against measurement (in arXiv:1505.05245 and arXiv:2007.11150), r²SCAN put the d states of Zn and Cd 1.6 to 3.2 eV too high.", "Energies are from the Fermi level, and states are counted down to −12 eV, or −17 for Zn 3d. A shell may have gaps between its marks, so its centre is a mean and needn't be a level. Weight in a distant band can pull a mark far out, and the centre too.", "Densities of states are of both spins, and are converged to about 5%, except beside narrow peaks and in dips. Those at the Fermi level are averaged over about 0.1 eV, so beside a steep edge they take in its tail.", "These states are calculated without spin–orbit coupling, which would split Au 5d."], "caution": "Some of these results are doubtful; see the notes after them.", "values": {"filled_shells": {"Au 5d": {"electrons_per_atom": 9.8, "centre_eV": -5.11, "lower_mark_eV": -6.1, "upper_mark_eV": -4.0}, "Zn 3d": {"electrons_per_atom": 10.0, "centre_eV": -7.73, "lower_mark_eV": -7.9, "upper_mark_eV": -7.5}}, "states_at_the_fermi_level_per_eV_per_atom": 0.26, "mean_states_per_eV_per_atom_in_ranges_from_the_fermi_level": {"−1.5 to 0 eV": 0.28, "−0.3 to 0 eV": 0.27, "0 to 0.3 eV": 0.28, "0 to 1.5 eV": 0.26}, "shares_at_the_fermi_level_percent": {"Au 5d": 7, "the rest": 93}, "states_at_the_fermi_level_per_eV_per_atom_of_its_element": {"Au 5d": 0.043, "Zn 3d": 0.004}}, "structure": {"cell": {"a": 3.298, "c": 16.052}, "sites": [["Mg", "1a", 0, 0, 0], ["Mg", "2g", 0, 0, 0.2004], ["Mg", "2g", 0, 0, 0.3983], ["Au", "2h", 0.5, 0.5, 0.1009], ["Au", "2h", 0.5, 0.5, 0.3025], ["Zn", "1d", 0.5, 0.5, 0.5]], "relaxed_in": "r²SCAN", "starting_structure": "a calculated one from the Alexandria database"}, "ground_state": {"method": "r²SCAN", "program": "our DFT code", "energy_above_hull_meV_per_atom": 23, "magnetic_order": "none"}, "notes_on_the_results": {"notes": ["Within 1.5 eV of the Fermi level the density of states, per eV and atom and averaged over about 0.1 eV, is highest (0.29) at −0.85 eV. Within 1.5 eV of the Fermi level it is lowest (0.25) at +1.25 eV.", "The rest of the states lies in shells that aren't named, such as most elements' outer s, or in no orbital, as between the atoms. At the Fermi level it is so large that the named shells are a poor description. Most metals' empty p shells aren't projected on, so their neighbours' counts and shares take in part of that weight."]}, "run_times": {"this_property": ["Our DFT code, r²SCAN single point with density of states (10 atoms, 363 k-points, 1,600-point k-mesh for the density of states): 15 s on 16 vCPUs (AMD EPYC)."]}}